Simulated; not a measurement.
{"formula": "Ba2PuPoO6", "space_group": "C2/m", "property": "magnetic ground state among collinear orders", "method": {"name": "r²SCAN", "program": "dft", "known_error": "On compounds of Ce, Yb and the actinides in our tests, it told rightly whether a magnet has a net moment or is an antiferromagnet in 29 of 41, and gave moments to 30 of 43 that have no magnetic order."}, "notes": ["The moments are spins alone, and a site's is that within a sphere whose radius is about 0.4 of its atom's shortest bond.", "The values with spin–orbit coupling rest on a further run, with no atom moved and the spins started along c. All the others leave it out. A small change in an actinide's spin doesn't show that the coupling matters little.", "Nearly all the compounds of Po from which the hull is built are copies of like elements' compounds, so a missing competing phase is likelier than usual.", "A partly filled 5f shell has several states in r²SCAN, and a calculation can end in one that is up to 0.1 eV per atom above the lowest, with another gap and another ranking of the magnetic orders. An order of the 5f electrons can distort a crystal far more here than it really does: in our tests it strained a cubic one by 3.5%.", "The moments on plutonium are the spins alone, without the orbital moment, which opposes the spin and is usually as large or larger. The real moments on plutonium, and their order, may be quite different, or they may vanish.", "r²SCAN puts the filled 5f levels of plutonium too high and the empty ones too low, so the real gap may be much wider than r²SCAN's, as it was by 1.5 to 2 eV in our tests of three dioxides.", "With spin–orbit coupling a gap in r²SCAN is usually too narrow, so it needn't be nearer the real one than the gap without."], "caution": "Some of these results are doubtful; see the notes after them.", "values": {"magnetic_order": "ferromagnetic", "kind_of_order_is_decided_in_this_method": false, "net_moment_μB_per_formula_unit": 4.0, "magnetisation_T": 0.28, "site_moments_μB": {"Pu": 3.57}, "with_spin_orbit": {"sizes_of_spin_moments_μB": {"Pu": 3.37}, "net_spin_moment_μB_per_formula_unit": 3.82}, "without_it_on_the_same_k_points": {"sizes_of_spin_moments_μB": {"Pu": 3.57}, "net_spin_moment_μB_per_formula_unit": 4.0}, "list_of_orders_from_another_structure_or_filling": [{"order": "spins opposed in 2/3 of the Pu–Pu pairs at 6.19 Å", "energy_meV_per_magnetic_atom": -92}, {"order": "spins opposed in 1/3 of the Pu–Pu pairs at 6.19 Å", "energy_meV_per_magnetic_atom": -7.8}, {"order": "spins opposed in all of the Pu–Pu pairs at 6.19 Å", "energy_meV_per_magnetic_atom": -6.8}, {"order": "parallel spins", "energy_meV_per_magnetic_atom": 0}]}, "structure": {"cell": {"a": 10.713, "b": 6.182, "c": 6.256, "beta": 125.37}, "sites": [["Ba", "4i", 0.2482, 0, 0.7385], ["Pu", "2a", 0, 0, 0], ["Po", "2d", 0, 0.5, 0.5], ["O", "4i", 0.2487, 0, 0.171], ["O", "8j", 0.0446, 0.2483, 0.2949]], "relaxed_in": "r²SCAN", "starting_structure": "a calculated one, made by putting other elements into a structure from the Materials Project or the Crystallography Open Database, with its cell estimated from like compounds, by learned potentials and a fit to DFT's volumes"}, "ground_state": {"method": "r²SCAN", "program": "dft", "energy_above_hull_meV_per_atom": 0}, "notes_on_the_results": {"notes": ["By their coarse meshes of k-points, the list's energies can be several meV off.", "The crystal's relaxation began in space group R-3 with 10 atoms in the primitive cell, and didn't keep that symmetry.", "The magnetic order is undecided, since the lowest states are too close to rank with confidence. One of them has opposed spins and no net moment, and the values are for another.", "This is the lowest state found from four collinear starts. The list's distances and energies, per Pu, are from rougher runs with fewer k-points, on the structure to which parallel spins first relaxed. With the two compared states relaxed and with the full k-points, the best other state lies 0.4 meV per Pu higher. The gap depends on the order: in r²SCAN and on the same k-points, another state, with opposed spins and no net moment, has a gap that is 0.10 eV wider.", "Parallel spins gain 110 meV per Pu by a distortion that changes the crystal's symmetry, to which an opposed order led, and the comparison allows for that. Much of that gain may come from another filling of the f orbitals, and not from the atoms' moves.", "The list is from before parallel spins gained 110 meV per Pu, so its differences hold much of that gain, and aren't couplings of the spins."]}}